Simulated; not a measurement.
{"formula": "CuMn2V3(PO4)6", "space_group": "P1", "property": "relaxed structure and formation energy", "method": {"name": "r²SCAN+U (U = 1.7 eV on Mn and 1 eV on V)", "program": "dft", "known_error": "On oxides and halides with a U in our tests, it missed measured formation enthalpies by 0.03 eV per atom and volumes by 1% on average. Its competing phases and elements may have used any of our builds. Put on one zero, their energies agreed within 0.13 meV per atom in nine of ten, but about one magnetic run in fifty ended in another state."}, "notes": ["A learned potential took the relaxation's first steps, and DFT finished it. No distortion of lower symmetry was looked for, except any that an order of spins or orbitals brings, so the crystal may be unstable against one.", "The hull is built from a list of measured and predicted phases of these elements, in the same method. Most of those were relaxed by a learned potential and then loosely by DFT, which in a few left the potential's cell as it was.", "The energies of the metals with a U, and of O₂, F₂ and Cl₂, each have a shift that is fitted to measured formation enthalpies.", "A label such as Mn1 counts that element's sites, in the structure's order.", "The formation energy is relative to fcc Cu, Mn's fitted energy, V's fitted energy, black P (measured enthalpies usually start from red P or else from white P, which lies higher) and O₂'s fitted energy.", "r²SCAN binds monovalent Cu in oxides too weakly against divalent Cu and the metal, by about 0.1 eV for each Cu atom in our test against measurement. So it makes Cu₂O unstable against CuO and Cu, though the real one is stable.", "Its gap is called direct or indirect in the zone of the magnetic cell, which is twice as large as the crystal's primitive cell and folds its bands.", "r²SCAN+U can choose the wrong magnetic order, or give one to a crystal that really has none.", "With a U, an order of the d orbitals can distort a crystal far more than it really does."], "caution": "Some of these results are doubtful; see the notes after them.", "values": {"formation_energy_eV_per_atom": -2.36, "energy_above_hull_meV_per_atom": 31, "band_gap_eV": 0.41, "gap_is_direct": false, "least_direct_gap_eV": 0.43, "density_g_per_cm3": 3.42, "volume_Å3_per_atom": 12.07, "magnetic_order": "antiferromagnetic", "kind_of_order_is_decided_in_this_method": false, "net_moment_μB_per_formula_unit": 0.0, "dimensions_of_bonding": 3, "is_polar": true, "nearest_neighbours_Å": {"P–O": 1.48, "V–O": 1.81, "Cu–O": 1.89, "Mn–O": 2.1}, "neighbours": {"Cu": "6 O at 1.89 to 2.29 Å [CuO₆ octahedron, uneven bonds, angles 78 to 106°]", "Mn1": "6 O at 2.10 to 2.28 Å", "Mn2": "6 O (3 at 2.20, 1 at 2.27 and 2 at 2.28 Å)", "V1 and V2": "6 O at 1.81 to 2.00 Å [VO₆ octahedron, angles 80 to 98°]", "V3": "6 O at 1.83 to 2.05 Å [VO₆ octahedron, uneven bonds, angles 78 to 99°]", "P1, P2, P3, P4, P5 and P6": "4 O at 1.48 to 1.56 Å", "O1 and O24": "1 P at 1.51 to 1.53 Å, 1 Cu at 1.98 to 2.16 Å and 1 Mn at 2.14 to 2.20 Å", "O2, O11, O12, O15, O16, O18, O19, O20 and O21": "1 P at 1.53 to 1.56 Å and 1 V at 1.81 to 1.89 Å (P–O–V 151 to 158°)", "O3, O17 and O22": "1 P at 1.48 to 1.49 Å and 1 Cu at 1.89 to 2.01 Å (P–O–Cu 145 to 148°)", "O4, O5, O6, O7, O9, O10, O13, O14 and O23": "1 P at 1.55 to 1.56 Å, 1 V at 1.95 to 2.05 Å and 1 Mn at 2.20 to 2.28 Å", "O8": "1 P at 1.50 Å, 1 Mn at 2.10 Å and 1 Cu at 2.29 Å"}, "shortest_distances_of_other_pairs_Å": {"Cu–Mn": 2.91, "Mn–V": 2.97}, "lowest_mixture_of_other_formulas": [{"formula": "Mn(VO)2(PO4)2", "space_group": "P2_1/c", "share_of_atoms": 0.417, "formation_energy_eV_per_atom": -2.49, "structure_is_by_analogy": true}, {"formula": "CuMnP2O7", "space_group": "P2_1/c", "share_of_atoms": 0.306, "formation_energy_eV_per_atom": -2.191, "structure_is_by_analogy": true}, {"formula": "VP2O7", "space_group": "P-1", "share_of_atoms": 0.278, "formation_energy_eV_per_atom": -2.462, "structure_is_from": "Alexandria"}], "energy_above_that_mixture_meV_per_atom": 31}, "structure": {"cell": {"a": 8.428, "b": 8.435, "c": 8.491, "alpha": 90.81, "beta": 119.24, "gamma": 119.08}, "sites": [["Cu", "1a", 0, 0, 0], ["Mn", "1a", 0.289, 0.8671, 0.1457], ["Mn", "1a", 0.2895, 0.3618, 0.6496], ["V", "1a", 0.0027, 0.5053, 0.5082], ["V", "1a", 0.5822, 0.7205, 0.2928], ["V", "1a", 0.5859, 0.2158, 0.7967], ["P", "1a", 0.0839, 0.9062, 0.6897], ["P", "1a", 0.0948, 0.4042, 0.9081], ["P", "1a", 0.4992, 0.8127, 0.6058], ["P", "1a", 0.5119, 0.3246, 0.4086], ["P", "1a", 0.7932, 0.607, 0.1103], ["P", "1a", 0.7976, 0.1098, 0.1918], ["O", "1a", 0.1026, 0.9079, 0.8778], ["O", "1a", 0.1138, 0.7512, 0.6429], ["O", "1a", 0.1264, 0.2491, 0.9579], ["O", "1a", 0.1265, 0.4389, 0.7426], ["O", "1a", 0.2687, 0.1019, 0.7113], ["O", "1a", 0.2691, 0.6003, 0.0736], ["O", "1a", 0.2949, 0.6181, 0.5622], ["O", "1a", 0.3596, 0.1368, 0.2491], ["O", "1a", 0.4743, 0.3056, 0.5705], ["O", "1a", 0.4803, 0.8117, 0.4147], ["O", "1a", 0.4871, 0.9847, 0.6527], ["O", "1a", 0.4915, 0.4884, 0.3486], ["O", "1a", 0.6138, 0.9418, 0.2025], ["O", "1a", 0.617, 0.4432, 0.9148], ["O", "1a", 0.6641, 0.6698, 0.1423], ["O", "1a", 0.6707, 0.1686, 0.0297], ["O", "1a", 0.6952, 0.8245, 0.7617], ["O", "1a", 0.7489, 0.3822, 0.4952], ["O", "1a", 0.8655, 0.8699, 0.525], ["O", "1a", 0.8689, 0.3614, 0.8495], ["O", "1a", 0.8849, 0.528, 0.2667], ["O", "1a", 0.9335, 0.0613, 0.1654], ["O", "1a", 0.9569, 0.2703, 0.3892], ["O", "1a", 0.9829, 0.7674, 0.1108]], "relaxed_in": "r²SCAN+U (U = 1.7 eV on Mn and 1 eV on V)", "before_relaxation": {"source": "a calculated one from the Materials Project", "space_group": "R3", "cell": {"a": 8.644, "c": 21.045}, "sites": [["Cu", "3a", 0, 0, 0], ["Mn", "3a", 0, 0, 0.1415], ["Mn", "3a", 0, 0, 0.645], ["V", "3a", 0, 0, 0.2887], ["V", "3a", 0, 0, 0.5007], ["V", "3a", 0, 0, 0.791], ["P", "9b", 0.0012, 0.2917, 0.3959], ["P", "9b", 0.0006, 0.708, 0.8967], ["O", "9b", 0.005, 0.1935, 0.335], ["O", "9b", 0.0057, 0.811, 0.8353], ["O", "9b", 0.0085, 0.1925, 0.4559], ["O", "9b", 0.0139, 0.8332, 0.5632], ["O", "9b", 0.0247, 0.1928, 0.0698], ["O", "9b", 0.1342, 0.6755, 0.6242], ["O", "9b", 0.1697, 0.686, 0.8909], ["O", "9b", 0.1732, 0.48, 0.3919]]}}, "notes_on_the_results": {"notes": ["The crystal's relaxation began in space group R3 with 36 atoms in the primitive cell, and didn't keep that symmetry.", "Through its 6 O, Cu shares a face with 1 Mn, and corners with 6 P. Through its 6 O, Mn1 shares faces with 1 Cu and 1 V, and corners with 6 P. Through its 6 O, Mn2 shares faces with 2 V, and corners with 6 P. Through its 6 O, each V shares a face with 1 Mn, and corners with 6 P. Through its 4 O, each P shares corners with 1 Cu, 2 Mn and 3 V.", "No other structure of this formula was found to lie lower.", "The magnetic order is undecided, since the lowest states are too close to rank with confidence.", "The gap depends on the order: in r²SCAN+U and on the same k-points, another state, with a net moment of 12.0 μB per formula unit, has a gap that is 0.12 eV narrower.", "Occupations of the d shells' natural orbitals, out of 1 for each spin, with U = 1.7 eV on Mn and 1 eV on V: Mn1, majority 1.00 × 2, 0.99 × 2, 0.98 and minority 0.08, 0.07, 0.02 × 3; Mn2, majority 1.00 × 2, 0.99 × 3 and minority 0.08, 0.07, 0.02 × 2, 0.01; V2, majority 0.99, 0.31, 0.30, 0.24, 0.23 and minority 0.28, 0.26, 0.17 × 2, 0.10; V1, majority 0.98, 0.32, 0.30, 0.24, 0.22 and minority 0.28, 0.27, 0.18 × 2, 0.11. Other sites are left out.", "The electrons with a U may settle in several states, and this is the lowest that a search found in this cell. The orbitals with a U have less symmetry than the starting structure, and the atoms were free to follow.", "The crystal has moments on Cu, which has no U, and in our tests on such compounds the gap in r²SCAN+U was typically a third of HSE06's."]}, "run_times": {"relaxation_and_ground_state": ["The learned potential PET-OMat, first guess at the structure, which DFT may not use (36 atoms): 10 s on 4 vCPUs (Intel Xeon).", "r²SCAN+U single point, 36 runs (spin-polarised): from 39 s (36 atoms, 4×4×4 k-mesh, light settings) to 4.7 min (36 atoms, 6×6×6 k-mesh) on 16 vCPUs (AMD EPYC), summing to 41 min.", "r²SCAN+U search for the lowest filling of the orbitals, 2 runs (36 atoms, spin-polarised, light settings): 7.4 min (8 k-points) and 24 min (9 k-points) on 4 vCPUs (AMD EPYC).", "r²SCAN+U search for the lowest filling of the orbitals (72 atoms, 4 k-points, spin-polarised, light settings): 55 s on 16 vCPUs (AMD EPYC).", "r²SCAN+U relaxation (36 atoms, 98 k-points, spin-polarised, 10 steps): 10 min on 16 vCPUs (AMD EPYC).", "r²SCAN+U single point, 74 runs (spin-polarised): from 26 s (72 atoms, 8 k-points, light settings) to 4.9 min (72 atoms, 64 k-points) on 16 vCPUs (AMD EPYC), summing to 1.8 h.", "r²SCAN+U relaxation, 14 runs (spin-polarised): from 2.0 min (36 atoms, 48 k-points, 5 steps) to 12 min (72 atoms, 60 k-points, 11 steps) on 16 vCPUs (AMD EPYC), summing to 70 min.", "r²SCAN+U single point with band energies, 2 runs (72 atoms, 64 k-points, spin-polarised): 6.1 min (bands at 81 k-points) and 7.1 min (bands at 124 k-points) on 16 vCPUs (AMD EPYC).", "Together these used 67 vCPU-hours."]}}